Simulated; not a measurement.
{"formula": "Na4AgF5", "space_group": "Immm", "property": "point defect", "of": {"defect": "Na vacancy", "site": ["Na", "4i", 0, 0, 0.3977]}, "method": {"name": "HSE06 supercell at one k-point, with the atoms held where r²SCAN left them after a search in PBEsol, and corrected for its size", "program": "VASP 6.6.1, with our DFT code for the band gap and the permittivities, and pydefect 0.10.1 for the correction", "known_error": "This sort of defect wasn't checked systematically, but donors' levels deeper than 0.1 eV were 0.3 eV from measured ones on average, and anion vacancies' 0.5 eV; it binds localised holes less deeply than our study in r²SCAN, by up to 2 eV in the widest gaps."}, "notes": ["The remaining notes are on the crystal's structure and ground state.", "r²SCAN puts Cu's and Ag's filled d levels too high, so such a compound's gap is typically 1 to 2 eV too narrow, and can close."], "caution": "Some of these results are doubtful; see the notes after them.", "structure": {"cell": {"a": 3.266, "b": 4.675, "c": 16.746}, "sites": [["Na", "4i", 0, 0, 0.2043], ["Na", "4i", 0, 0, 0.3977], ["Ag", "2a", 0, 0, 0], ["F", "2d", 0.5, 0, 0.5], ["F", "4j", 0.5, 0, 0.1116], ["F", "4j", 0.5, 0, 0.3012]], "relaxed_in": "r²SCAN", "starting_structure": "a calculated one, made by putting other elements into a structure from the Materials Project or the Crystallography Open Database and relaxing it with the learned potential PET-OMat"}, "values": {"host_band_gap_eV": 3.68, "stable_charges": [0, -1], "further_charges_may_be_stable": true, "transition_levels": [{"charges": "0/-1", "above_valence_band_eV": null, "below_conduction_band_eV": null}]}, "ground_state": {"method": "r²SCAN", "program": "our DFT code", "energy_above_hull_meV_per_atom": 15, "magnetic_order": "none"}, "notes_on_the_results": {"notes": ["Charges from +1 to −1 were calculated, in a supercell of 60 atoms whose images lie 9.8 Å apart. There, at one mean-value k-point, away from Γ, VASP relaxed seven defect structures with PBEsol, and then, with r²SCAN, the best at each charge that the defect held. A relaxation stops, often at its first step in the second functional, once it is predicted to gain under 4 meV more in the first or 8 meV in the second, and that gain is counted. One that runs out of steps may have up to 50 meV left. The size correction (after Kumagai and Oba) uses a static permittivity of 5.4 to 6.7 by axis. Of two sites it is on the one that is lowest at a charge of −1, by 0.19 eV in PBEsol. Its other charges were started only there, and on another site its levels may differ.", "VASP then ran HSE06 on two of the defect's structures and on the perfect cell, with the atoms held. Those are the states that were stable in r²SCAN or might become so, and the hybrid hasn't tested any other charge. The valence-band top is the perfect cell's highest level, moved by r²SCAN's step from its k-point to the true top, and the gap of 3.7 eV is HSE06's by our DFT code.", "As the Fermi level rises through the gap, the defect's charge goes from 0 to −1. (0/−1) isn't settled: at a charge of 0, the study in r²SCAN, with self-interaction taken out, traps its hole, and the hybrid binds it less than that study does, and by under 0.6 eV if at all, on a structure from that study. It isn't known whether the defect can turn positive.", "Counting from the valence-band top, the study from r²SCAN's energies, in the same gap, has (0/−1) at 1.82 eV. That study's energy at a charge of 0 isn't plain r²SCAN's, whose self-interaction tends to spread a carrier. The trapped hole's energy is taken from its orbital, as calculated in the same structure without that carrier.", "At a charge of −1, its 6 nearest F (at first 2.30 to 2.37 Å away) move about 0.2 Å outwards.", "With self-interaction taken out, the study in r²SCAN traps a hole 1.82 eV from the valence-band top, at a charge of 0. Methods can differ by half an eV or more on such a carrier, even on one structure.", "These further numbers aren't settled. A state at a charge of 0 isn't counted, since a carrier is bound less than in r²SCAN with its self-interaction taken out. If it is counted, then by HSE06's own states, at 0 and −1, (0/−1) lies 0.45 eV above the valence-band top. The energy of so spread a hole depends on the cell. At its one k-point, the perfect crystal's highest filled level lies 0.11 eV below the valence-band top, and the hole gains up to 0.17 eV by exchange with itself.", "No starting structure put a second hole into the first one's distortion, so a state with two may lie lower than any here, which would deepen its level or add one.", "HSE06 often makes so wide a gap too narrow, by a few tenths of an eV or, in the widest, by over 2 eV, so levels may lie further from one edge or both than is given, and one just inside the true gap may be missed."]}, "run_times": {"this_property": ["Our DFT code, r²SCAN single point (10 atoms, 80 k-points): 6 s on 4 vCPUs (Intel Xeon).", "Our DFT code, HSE06 single point with band energies (10 atoms, 100 k-points, bands at 1 k-point): 17 s on 16 vCPUs (AMD EPYC).", "Our DFT code, r²SCAN single point with band energies (10 atoms, 200 k-points, bands at 4 k-points): 12 s on 4 vCPUs (Intel Xeon).", "Our DFT code, r²SCAN DFPT Γ-point phonons, permittivity and Born charges with their ground state (10 atoms, 80 k-points, further k-points of its own for the field's response): 33 s on 16 vCPUs (Intel Xeon).", "pydefect, finite-size charge corrections, 11 runs: 2 to 3 s each on 4 vCPUs, summing to 26 s.", "Its runs, timed or not, include those on the perfect crystal, and the semilocal search for the defect's structures."]}}